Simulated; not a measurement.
{"formula": "PrHg", "space_group": "Pm-3m", "property": "optical response and colour of a metal", "method": {"name": "r²SCAN", "program": "our DFT code", "known_error": "In our tests on 21 metals, its reflectance near 633 nm missed the measured one by 4 percentage points in the median, but by 19 to 28 in copper, TiN and AuAl₂, and in an earlier test by 38 in VN."}, "notes": ["The spectrum is that of independent particles, without local fields or spin–orbit coupling. The free electrons' damping isn't calculated, but taken as 0.1 eV. The transitions between bands are smeared by 0.1 eV, and their lifetimes, which would smooth peaks and dips, are left out.", "A reflectance is a flat surface's at normal incidence, and the colour is that of its mirror reflection in daylight. They and ε are means over polarisations. The film is free-standing and has that mean ε, and the sunlight is AM1.5G. The sphere is far smaller than the wavelength, and a value for a range is a mean over photon energy.", "These are the figures of the magnetic order that is given, and can change much with that order. The plasma energy and colour can be far off if the moments are false. The 4f electrons of Pr are held in the core, so every transition from or to them is missing.", "The lowest plasmon is taken as the first energy at which ε₁ rises through zero with an ε₂ under 2, or under 5 if that zero is sharp. The strongest peak of energy loss can lie far higher. Over 8 eV ε₁ often grazes zero, so the plasmon can be many eV wide, and another zero could have counted. Its energy hasn't been tested against measurement.", "The remaining notes are on the crystal's structure and ground state.", "Pr is calculated as trivalent, with its 4f electrons held in the core, so their moment and levels are left out. Its PAW file is pslibrary's, regenerated with an added f projector that was set by agreement with VASP.", "The ground state's values with spin–orbit coupling are our DFT code's without it, plus the changes that VASP finds in r²SCAN, since our DFT code can't add it with our PAW files that hold 4f electrons in the core.", "r²SCAN can give a metal moments that are too large, or that the real one lacks, and can choose the wrong order."], "structure": {"cell": {"a": 3.843}, "sites": [["Pr", "1a", 0, 0, 0], ["Hg", "1b", 0.5, 0.5, 0.5]], "relaxed_in": "r²SCAN", "starting_structure": "a measured one from the Crystallography Open Database"}, "values": {"unscreened_plasma_energy_of_free_electrons_eV": 4.7, "lowest_plasmon_eV": 11.9, "interband_onset_eV": null, "reflectance_percent": {"450 nm": 54, "550 nm": 54, "633 nm": 56, "650 nm": 56}, "permittivity_at_633_nm": {"ε1": -3.5, "ε2": 18}, "interband_ε2": {"0.5 eV": 26, "0.75 eV": 31, "1 eV": 38, "1.25 eV": 30, "1.5 eV": 21, "2 eV": 17, "3 eV": 12, "5 eV": 6.1}, "plasmonic_quality_−ε1/ε2_at_633_nm": 0.2, "colour_CIELAB": {"L*": 79, "a*": 2, "b*": 1, "C*": 2}, "sunlight_absorbed_by_an_opaque_piece_percent": 40, "daylight_through_a_10_nm_film_percent": 27, "absorption_of_a_small_sphere_in_water_um2_per_um3": {"400 to 700 nm": 18, "700 to 1350 nm": 5.7}, "mean_interband_ε2_from_800_to_2500_nm": 30}, "ground_state": {"method": "r²SCAN", "program": "our DFT code", "energy_above_hull_meV_per_atom": 0, "magnetic_order_without_4f_moments": "ferromagnetic"}, "notes_on_the_results": {"notes": ["The mean ε₁ first rises through zero at 7.20 eV, but with an ε₂ of 2.6 that is too damped to count as a plasmon. With such a loss a zero counts only if its width is under a fifth of its energy, and this one's width is 6.22 eV. The lowest zero that is sharp, or has little loss, is the plasmon at 11.90 eV.", "Up to 8 eV, the mean ε₂ of the transitions between bands has local peaks of 38 at 1.0 eV and 3.1 at 7.4 eV. It is already over 1 at 0.3 eV, the lowest energy that is looked at, so no onset is given. A clear window, in which it stays under 1 just above the plasmon, is looked for only where the plasmon lies under 5 eV.", "The absorption of a small sphere of it in water has no strong, clear peak between 0.5 and 5 eV, but rises to 74 μm² per μm³ by 5 eV. The sphere's plasmon needs ε₁ near −3.5 and a small ε₂."]}, "run_times": {"this_property": ["Our DFT code, r²SCAN single point with independent-particle optics (2 atoms, 3,456 k-points, 22 empty bands, spin-polarised): 3.3 min on 4 vCPUs (AMD EPYC)."]}}